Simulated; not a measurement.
{"formula": "Sb2S3", "space_group": "P2_1/m", "property": "quasiparticle band gap", "method": {"name": "G₀W₀ from r²SCAN, without phonons or spin–orbit coupling, but for the values that name the coupling", "program": "dft", "known_error": "In our tests on 16 semiconductors with heavy atoms, none an oxide, G₀W₀ from r²SCAN missed the measured band gap by 0.2 eV on average without spin–orbit coupling, and by 0.13 with it."}, "notes": ["For the gap with spin–orbit coupling, each band edge is moved as the coupling moves it in r²SCAN.", "The DFT code gives the quasiparticle levels, and our own scripts extrapolate them in plane waves and k-points and interpolate them onto a denser mesh of k-points.", "Coordinates of k are in the reciprocal axes of the conventional cell."], "caution": "The crystal's structure or ground state is in some doubt; see the notes after the results.", "structure": {"cell": {"a": 7.884, "b": 3.828, "c": 8.368, "beta": 93.94}, "sites": [["Sb", "2e", 0.0416, 0.25, 0.199], ["Sb", "2e", 0.597, 0.25, 0.3232], ["S", "2e", 0.1519, 0.25, 0.6528], ["S", "2e", 0.6405, 0.25, 0.6173], ["S", "2e", 0.8145, 0.25, 0.975]], "relaxed_in": "r²SCAN+rVV10", "starting_structure": "a calculated one from the Alexandria database"}, "values": {"band_gap_eV": 1.45, "gap_type": "indirect", "valence_top_at": "near k = (0.14, 0, 0.06)", "conduction_bottom_at": "near k = (0.5, 0.25, −0.5)", "least_direct_gap_eV": 1.59, "least_direct_gap_at": "near k = (0.18, 0, 0.23)", "numerical_error_eV": 0.06, "quasiparticle_weight_at_valence_top": 0.75, "quasiparticle_weight_at_conduction_bottom": 0.78, "gap_between_the_same_states_in_r²SCAN_eV": 1.11, "gap_between_the_same_states_with_bare_exchange_eV": 5.4, "band_gap_with_spin_orbit_eV": 1.42, "least_direct_gap_with_spin_orbit_eV": 1.5}, "measured": ["Measured on Sb2S3 (orthorhombic, Pnma): band gap 1.7 eV (300 K).", "Measured on Sb2S3 (orthorhombic, Pnma): band gap 1.72 eV (298 K, direct).", "Measured on Sb2S3 (Pnma): smallest direct gap 1.72 eV (single crystal, optical absorption).", "Measured on Sb2S3 (Pnma): smallest direct gap 1.72 eV (single crystal, direct, optical absorption)."], "ground_state": {"method": "r²SCAN+rVV10", "program": "dft", "energy_above_hull_meV_per_atom": 56, "band_gap_eV": 1.07, "band_gap_with_spin_orbit_eV": 1.04, "magnetic_order": "none"}, "notes_on_the_results": {"notes": ["G₀W₀ starts from r²SCAN without rVV10, whose gap on this structure is 1.11 eV.", "On 64 k-points, with the screening and the empty bands cut off at 100 eV, G₀W₀'s gap is an unconverged 1.31 eV. Extrapolating the mesh, from 30 and 64 points, changes that by 0.00 eV. Extrapolating the basis, by runs with harder PAW files and cutoffs of up to 260 eV on a coarser mesh, and by a remainder that is fitted to higher cutoffs in small cells, changes it by +0.14 eV. An edge lies between the mesh's points, where the correction is interpolated. The numerical error is about ±0.06 eV, mostly from the basis.", "The remaining notes are on the crystal's structure and ground state.", "The crystal lies 56 meV per atom above another structure of this formula, one from the Materials Project in space group Pnma, whose strongest bonds, judged by their lengths, form chains."]}, "run_times": {"this_property": ["G₀W₀@r²SCAN quasiparticle energies with their ground state, 2 runs (10 atoms): 20 s (30 k-points, 620 bands, 100 eV screening cutoff) and 28 s (2 k-points, 2,459 bands, 260 eV screening cutoff) on 16 vCPUs (AMD EPYC).", "G₀W₀@r²SCAN quasiparticle energies with their ground state (10 atoms, 64 k-points, 620 bands, 100 eV screening cutoff): 27 s on 60 vCPUs (AMD EPYC).", "G₀W₀@r²SCAN quasiparticle energies with their ground state, 3 runs (10 atoms, 2 k-points): from 10 s (620 bands, 100 eV screening cutoff) to 27 s (1,273 bands, 165 eV screening cutoff) on 4 vCPUs (AMD EPYC), summing to 51 s.", "r²SCAN+rVV10 single point with band energies, 2 runs (10 atoms, 36 k-points): 5 s (bands at 4 k-points) and 10 s (bands at 28 k-points) on 4 vCPUs (AMD EPYC).", "r²SCAN single point, 2 runs (10 atoms): 5 s (36 k-points) and 9 s (150 k-points) on 4 vCPUs (AMD EPYC).", "r²SCAN single point with band energies (10 atoms, 36 k-points, bands at 102 k-points): 8 s on 16 vCPUs (AMD EPYC).", "r²SCAN single point with band energies, 5 runs (10 atoms, 36 k-points): from 6 s (bands at 35 k-points) to 20 s (bands at 69 k-points) on 4 vCPUs (AMD EPYC), summing to 54 s.", "r²SCAN+SOC single point with band energies (10 atoms, 36 k-points, with a search for the band edges over many further k-points): 15 s on 16 vCPUs (AMD EPYC).", "Together these used 55 vCPU-minutes."]}}